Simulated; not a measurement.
{"formula": "Li3VO4·6H2O", "space_group": "R3", "property": "relaxed structure and formation energy", "method": {"name": "r²SCAN", "program": "dft", "known_error": "On oxides and halides in our tests, it missed measured formation enthalpies by 0.07 eV per atom and volumes by 1% on average. Its competing phases and elements may have used any of our builds. Put on one zero, their energies agreed within 0.13 meV per atom in nine of ten, but about one magnetic run in fifty ended in another state."}, "notes": ["A learned potential took the relaxation's first steps, and DFT finished it. No distortion of lower symmetry was looked for, except any that an order of spins or orbitals brings, so the crystal may be unstable against one.", "The hull is built from a list of measured and predicted phases of these elements, in the same method. Most of those were relaxed by a learned potential and then loosely by DFT, which in a few left the potential's cell as it was.", "In our tests the cohesive energies of 22 transition metals missed by 0.4 eV per atom on average, and a compound carries its elements' errors in proportion.", "The formation energy leaves out zero-point energy, which matters with so much hydrogen.", "A label such as O1 counts that element's sites, in the structure's order.", "The formation energy is relative to bcc Li, bcc V, O₂ molecules and H₂ molecules.", "Our list of phases has no other structure of this formula, so none was compared.", "In a chromate or an alkali metal's vanadate, the gap in r²SCAN can be too wide, as four were by 15 to 23% in our tests."], "values": {"formation_energy_eV_per_atom": -1.505, "energy_above_hull_meV_per_atom": 5, "cohesive_energy_eV_per_atom": 4.04, "band_gap_eV": 4.52, "gap_is_direct": false, "least_direct_gap_eV": 4.55, "density_g_per_cm3": 1.76, "volume_Å3_per_atom": 8.83, "magnetic_order": "none", "dimensions_of_bonding": 3, "is_polar": true, "nearest_neighbours_Å": {"O–H": 0.99, "V–O": 1.71, "Li–O": 1.98}, "neighbours": {"Li": "4 O (1 at 1.98, 2 at 1.99 and 1 at 2.01 Å) [LiO₄ tetrahedron, angles 104 to 119°]", "V": "4 O at 1.71 Å [VO₄ tetrahedron]", "O1 and O4": "3 H at 1.63 to 1.66 Å (bonded to other atoms) and 1 V at 1.71 Å", "O2 and O3": "2 H at 0.99 to 1.00 Å (103° apart) and 2 Li at 1.98 to 2.01 Å (Li–O–Li 120 to 130°)", "H1, H2, H3 and H4": "1 O at 0.99 to 1.00 Å, facing 1 O at 1.63 to 1.66 Å (O–H···O 174 to 179°)"}, "shortest_distances_of_other_pairs_Å": {"Li–Li": 3.44}, "lowest_mixture_of_other_formulas": [{"formula": "Li3VO4·8H2O", "space_group": "P1", "share_of_atoms": 0.923, "formation_energy_eV_per_atom": -1.423, "structure_is_from": "the Materials Project"}, {"formula": "Li3VO4", "space_group": "Pmn2_1", "share_of_atoms": 0.077, "formation_energy_eV_per_atom": -2.554, "structure_is_from": "the Materials Project"}], "energy_above_that_mixture_meV_per_atom": 5}, "structure": {"cell": {"a": 9.581, "c": 8.663}, "sites": [["Li", "9b", 0.0385, 0.8146, 0], ["V", "3a", 0, 0, 0.564], ["O", "3a", 0, 0, 0.3662], ["O", "9b", 0.0102, 0.7609, 0.2242], ["O", "9b", 0.1646, 0.4624, 0.6022], ["O", "9b", 0.1822, 0.0344, 0.6323], ["H", "9b", 0.0017, 0.8491, 0.2767], ["H", "9b", 0.0854, 0.3462, 0.618], ["H", "9b", 0.1191, 0.781, 0.2553], ["H", "9b", 0.1726, 0.4724, 0.4873]], "relaxed_in": "r²SCAN", "before_relaxation": {"source": "a calculated one from the Materials Project", "space_group": "R3", "cell": {"a": 9.744, "c": 8.759}, "sites": [["Li", "9b", 0.0398, 0.8156, 0], ["V", "3a", 0, 0, 0.5651], ["O", "3a", 0, 0, 0.3659], ["O", "9b", 0.011, 0.761, 0.2243], ["O", "9b", 0.1662, 0.4629, 0.6024], ["O", "9b", 0.1836, 0.0369, 0.6348], ["H", "9b", 0.0027, 0.8487, 0.2769], ["H", "9b", 0.0865, 0.3481, 0.6198], ["H", "9b", 0.1188, 0.7788, 0.2562], ["H", "9b", 0.1748, 0.4721, 0.487]]}}, "notes_on_the_results": {"notes": ["Through its 4 O, Li shares corners with 4 Li (Li–O–Li 120 to 130°). Through its 4 O, V shares no corner.", "The relaxed crystal is itself among the listed phases, one from the Materials Project, and the Materials Project or the COD lists a sample in its space group.", "No moments survive from a start with parallel spins.", "The band gap is indirect, from the zone-boundary point k = (0.5, 0, 0.5) to the zone-boundary point k = (0, 1, 0.5). The least direct gap lies at a point near k = (0, 1, 0.36). Here k is in the reciprocal axes of the conventional cell."]}, "run_times": {"relaxation_and_ground_state": ["The learned potential PET-OMat, first guess at the structure, which DFT may not use (26 atoms): 10 s on 4 vCPUs (AMD EPYC).", "r²SCAN single point (26 atoms, 54 k-points, spin-polarised): 19 s on 4 vCPUs (AMD EPYC).", "r²SCAN relaxation, 2 runs (26 atoms): 9 s (54 k-points, 6 steps) and 9 s (160 k-points, 2 steps) on 16 vCPUs (AMD EPYC).", "r²SCAN single point with band energies, 2 runs (26 atoms, 54 k-points): 9 s (bands at 49 k-points) and 10 s (bands at 70 k-points) on 16 vCPUs (AMD EPYC).", "Together these used 12 vCPU-minutes."]}}